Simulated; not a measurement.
{"series": "Atoms on a site of W, beside C on a site of Se, in monolayer WSe₂", "what_changes": "what is put in", "about": "These values are gathered from the members' own records, and the series may have further members that aren't given here. A pair of members is compared in the methods that have both. The methods disagree on it if two put it in opposite orders, each by more than any stated margin, and it's otherwise too close to tell if one is within that margin. Signs are counted likewise. A percentage is null where the mean size is within the margin. Agreement between methods doesn't show that they're right.", "quantities": [{"quantity": "the neutral defect's formation energy, with every element from its own phase, in eV", "methods_and_checks": ["Plane-wave DFT, of single defects or pairs in free-standing monolayers, in cells of 72 to 252 sites at Γ, with no spin–orbit coupling. Each charge's lowest shape and spin was searched for, and charged cells are corrected to a lone defect. HSE06, r²SCAN+rVV10 and rev-vdW-DF2 are relaxed on their own lattices. The screened hybrid, whose exact exchange follows the sheet's screening, is a single point on HSE06's structure. X_Y is X on a site of Y, v a vacancy, ad an adatom and i an interstitial. The levels missed their lab check, by about 15% of the gap against 12 that were measured on substrates, and ordered those no better than chance. HSE06's type of doping was right in 24 of 26 cases. No formation energy was checked against a measurement."], "members": [{"member": "V_W–C_Se", "note": "Its reservoir is a metal that HSE06 suits poorly.", "HSE06": 2.88, "r²SCAN+rVV10": 2.71, "rev-vdW-DF2": 2.7}, {"member": "Nb_W–C_Se", "HSE06": 2.44, "r²SCAN+rVV10": 2.21, "rev-vdW-DF2": 2.21}, {"member": "Re_W–C_Se", "note": "Its reservoir is a metal that HSE06 suits poorly.", "HSE06": 3.88, "r²SCAN+rVV10": 3.74, "rev-vdW-DF2": 3.59}], "agreement": {"margin": 0.1, "all methods": {"on_each_member's_sign": {"agree": 3, "disagree": 0}, "on_each_pair's_order": {"agree": 3, "disagree": 0}}, "r²SCAN+rVV10 against HSE06": {"on_each_member's_sign": {"agree": 3, "disagree": 0}, "on_each_pair's_order": {"agree": 3, "disagree": 0}, "mean_difference": -0.18, "mean_absolute_difference_as_percent_of_the_mean_size": 5.9, "mean_absolute_difference_in_changes_between_members_as_percent_of_their_mean_size": 6.3}, "rev-vdW-DF2 against HSE06": {"on_each_member's_sign": {"agree": 3, "disagree": 0}, "on_each_pair's_order": {"agree": 3, "disagree": 0}, "mean_difference": -0.233, "mean_absolute_difference_as_percent_of_the_mean_size": 7.6, "mean_absolute_difference_in_changes_between_members_as_percent_of_their_mean_size": 7.6}}}, {"quantity": "the (+1/0) level, in eV above the middle of each method's own gap", "methods_and_checks": ["Plane-wave DFT, of single defects or pairs in free-standing monolayers, in cells of 72 to 252 sites at Γ, with no spin–orbit coupling. Each charge's lowest shape and spin was searched for, and charged cells are corrected to a lone defect. HSE06, r²SCAN+rVV10 and rev-vdW-DF2 are relaxed on their own lattices. The screened hybrid, whose exact exchange follows the sheet's screening, is a single point on HSE06's structure. X_Y is X on a site of Y, v a vacancy, ad an adatom and i an interstitial. The levels missed their lab check, by about 15% of the gap against 12 that were measured on substrates, and ordered those no better than chance. HSE06's type of doping was right in 24 of 26 cases. No formation energy was checked against a measurement."], "members": [{"member": "V_W–C_Se", "note": "HSE06's gap is 2.08 eV.", "HSE06": -1.12, "screened hybrid": -1.1, "r²SCAN+rVV10": -1.05, "rev-vdW-DF2": -1.05}, {"member": "Nb_W–C_Se", "note": "HSE06's gap is 2.08 eV.", "HSE06": -1.11, "screened hybrid": -1.11, "r²SCAN+rVV10": -1.06, "rev-vdW-DF2": -1.03}, {"member": "Re_W–C_Se", "note": "HSE06's gap is 2.08 eV.", "HSE06": -0.65, "screened hybrid": -0.67, "r²SCAN+rVV10": -0.64, "rev-vdW-DF2": -0.6}], "agreement": {"margin": 0.1, "all methods": {"on_each_member's_sign": {"agree": 3, "disagree": 0}, "on_each_pair's_order": {"agree": 2, "disagree": 0, "too_close_to_tell": 1}}, "screened hybrid against HSE06": {"on_each_member's_sign": {"agree": 3, "disagree": 0}, "on_each_pair's_order": {"agree": 2, "disagree": 0, "too_close_to_tell": 1}, "mean_difference": 0.0, "mean_absolute_difference_as_percent_of_the_mean_size": 1.4, "mean_absolute_difference_in_changes_between_members_as_percent_of_their_mean_size": 8.5}, "r²SCAN+rVV10 against HSE06": {"on_each_member's_sign": {"agree": 3, "disagree": 0}, "on_each_pair's_order": {"agree": 2, "disagree": 0, "too_close_to_tell": 1}, "mean_difference": 0.0433, "mean_absolute_difference_as_percent_of_the_mean_size": 4.5, "mean_absolute_difference_in_changes_between_members_as_percent_of_their_mean_size": 12.8}, "rev-vdW-DF2 against HSE06": {"on_each_member's_sign": {"agree": 3, "disagree": 0}, "on_each_pair's_order": {"agree": 2, "disagree": 0, "too_close_to_tell": 1}, "mean_difference": 0.0667, "mean_absolute_difference_as_percent_of_the_mean_size": 6.9, "mean_absolute_difference_in_changes_between_members_as_percent_of_their_mean_size": 6.4}}}, {"quantity": "the (0/-1) level, in eV above the middle of each method's own gap", "methods_and_checks": ["Plane-wave DFT, of single defects or pairs in free-standing monolayers, in cells of 72 to 252 sites at Γ, with no spin–orbit coupling. Each charge's lowest shape and spin was searched for, and charged cells are corrected to a lone defect. HSE06, r²SCAN+rVV10 and rev-vdW-DF2 are relaxed on their own lattices. The screened hybrid, whose exact exchange follows the sheet's screening, is a single point on HSE06's structure. X_Y is X on a site of Y, v a vacancy, ad an adatom and i an interstitial. The levels missed their lab check, by about 15% of the gap against 12 that were measured on substrates, and ordered those no better than chance. HSE06's type of doping was right in 24 of 26 cases. No formation energy was checked against a measurement."], "members": [{"member": "V_W–C_Se", "note": "HSE06's gap is 2.08 eV.", "HSE06": -0.16, "screened hybrid": -0.18, "r²SCAN+rVV10": -0.18, "rev-vdW-DF2": -0.25}, {"member": "Nb_W–C_Se", "note": "HSE06's gap is 2.08 eV.", "HSE06": -0.33, "screened hybrid": -0.31, "r²SCAN+rVV10": -0.28, "rev-vdW-DF2": -0.29}, {"member": "Re_W–C_Se", "note": "HSE06's gap is 2.08 eV.", "HSE06": 0.43, "screened hybrid": 0.44, "r²SCAN+rVV10": 0.41, "rev-vdW-DF2": 0.31}], "agreement": {"margin": 0.1, "all methods": {"on_each_member's_sign": {"agree": 3, "disagree": 0}, "on_each_pair's_order": {"agree": 2, "disagree": 0, "too_close_to_tell": 1}}, "screened hybrid against HSE06": {"on_each_member's_sign": {"agree": 3, "disagree": 0}, "on_each_pair's_order": {"agree": 3, "disagree": 0}, "mean_difference": 0.00333, "mean_absolute_difference_as_percent_of_the_mean_size": 5.4, "mean_absolute_difference_in_changes_between_members_as_percent_of_their_mean_size": 5.3}, "r²SCAN+rVV10 against HSE06": {"on_each_member's_sign": {"agree": 3, "disagree": 0}, "on_each_pair's_order": {"agree": 2, "disagree": 0, "too_close_to_tell": 1}, "mean_difference": 0.00333, "mean_absolute_difference_as_percent_of_the_mean_size": 9.8, "mean_absolute_difference_in_changes_between_members_as_percent_of_their_mean_size": 9.2}, "rev-vdW-DF2 against HSE06": {"on_each_member's_sign": {"agree": 3, "disagree": 0}, "on_each_pair's_order": {"agree": 2, "disagree": 0, "too_close_to_tell": 1}, "mean_difference": -0.0567, "mean_absolute_difference_as_percent_of_the_mean_size": 27.2, "mean_absolute_difference_in_changes_between_members_as_percent_of_their_mean_size": 21.1}}}]}